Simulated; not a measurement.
{"formula": "ZnS0.969O0.031", "space_group": "F-43m", "property": "random alloy", "of": {"alloy": "ZnS1-xOx", "x": 0.031}, "method": {"name": "r²SCAN on a special quasirandom cell of 130 atoms, at 0 K and without the entropy of mixing; the gap is HSE06's without spin–orbit coupling, self-consistent on one k-point, plus what a dense mesh adds in the end members, and with degenerate band edges averaged", "program": "The DFT code, and icet 4.0 for the arrangement", "known_error": "In our tests on 150 semiconductors to which it gave 1 to 4 eV, HSE06 missed the measured gap by 0.3 eV on average, and was up to about 1 eV too narrow in ionic ones."}, "notes": ["The gap with spin–orbit coupling is HSE06's, less the 0.02 eV that the coupling takes from the end members' gaps in r²SCAN, in proportion.", "In our tests two codes' mixing energies differed by up to 1.3 meV per atom, which here would be 0.09 eV in the interaction parameter.", "The cell holds only 2 O atoms, so it is a rough stand-in for a random alloy, above all for the bowing.", "The distances are means over each shared site's 4 nearest atoms.", "The formation energy is relative to hcp Zn, orthorhombic S₈ and O₂ molecules.", "Our list of phases has no other structure of this formula, so none was compared."], "values": {"band_gap_eV": 3.15, "band_gap_with_spin_orbit_eV": 3.13, "gap_type": "direct", "valence_top_at": "Γ", "conduction_bottom_at": "Γ", "bowing_at_this_x_eV": 6.52, "end_members_gaps_in_this_structure_eV": {"ZnS": 3.38, "ZnO": 2.41}, "mixing_energy_meV_per_atom": 9.5, "interaction_parameter_eV_per_shared_site": 0.638, "formation_energy_eV_per_atom": -0.992, "density_g_per_cm3": 4.18, "volume_Å3_per_atom": 19.27, "volume_above_vegards_law_percent": -0.1, "mean_nearest_neighbour_distances_Å": {"Zn–S": 2.33, "Zn–O": 2.04}}, "structure": {"cell": {"a": 5.362}, "sites": [["Zn", "4a", 0, 0, 0], [{"S": 0.969, "O": 0.031}, "4c", 0.25, 0.25, 0.25]], "relaxed_in": "r²SCAN", "starting_structure": "one between the relaxed ZnS and ZnO, both begun in the structure of ZnS, which is a measured one from the Crystallography Open Database"}, "ground_state": {"method": "r²SCAN", "program": "dft", "energy_above_hull_meV_per_atom": 10}, "notes_on_the_results": {"notes": ["The structure is the supercell's average, in ZnS's symmetry, and the atoms lie up to 0.30 Å from its sites. A learned potential took the relaxation's first steps, and DFT finished it."]}, "run_times": {"this_property": ["r²SCAN single point, 6 runs (2 atoms): from 4 s (12×12×12 k-mesh) to 8 s (520 k-points) on 4 vCPUs, summing to 34 s.", "r²SCAN relaxation, 2 runs (2 atoms, 4 steps): 4 s (6×6×6 k-mesh) and 5 s (7×7×7 k-mesh) on 4 vCPUs.", "r²SCAN relaxation (130 atoms, 2×2×2 k-mesh, 3 steps): 1.9 min on 16 vCPUs (AMD EPYC).", "r²SCAN single point with band energies, 6 runs (2 atoms): from 3 s (7×7×7 k-mesh, bands at 2 k-points) to 5 s (65 k-points, bands at 1 k-point) on 4 vCPUs, summing to 26 s.", "r²SCAN single point with band energies (130 atoms, 1 k-point, bands at 1 k-point): 28 s on 16 vCPUs (AMD EPYC).", "The learned potential PET-MAD, first guess at the structure, which DFT may not use (2 atoms): 12 s on 4 vCPUs (AMD EPYC).", "The learned potential PET-MAD, relaxations of the shaken end members, with the choice of their supercell (130 atoms): 1.8 min on 4 vCPUs (AMD EPYC).", "HSE06 single point with band energies, 4 runs (2 atoms, bands at 1 k-point): from 7 s (65 k-points) to 10 s (6×6×6 k-mesh) on 16 vCPUs (AMD EPYC), summing to 34 s.", "icet and the learned potential PET-MAD, search for a special quasirandom structure, and its relaxation to start DFT from (130 atoms): 73 s on 4 vCPUs (AMD EPYC).", "r²SCAN+SOC single point with band energies, 2 runs (2 atoms, 65 k-points, bands at 1 k-point): 6 s each on 4 vCPUs (AMD EPYC).", "HSE06 single point with unfolded bands (130 atoms, 1 k-point, bands at 1 k-point): 20 min on 32 vCPUs (AMD EPYC).", "Together these used 12 vCPU-hours.", "Its runs, timed or not, include those on its pure end members."]}}